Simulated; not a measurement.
{"property": "XPS core-level shifts at a defect", "host": "In₀.₅Ga₀.₅As, with In and Ga in alternate (001) planes (the real alloy is mostly random)", "formula": "InGaAs2", "space_group": "P-4m2", "defect": "Te on a site of As next to a vacancy of Ga", "symbol": "Te_As–v_Ga(-2)", "charge": -2, "series": ["Core-level shifts of Te in In₀.₅Ga₀.₅As, with In and Ga in alternate (001) planes (the real alloy is mostly random)", "Core-level shifts of the host's atoms around a guest on a site of As next to a vacancy of Ga in In₀.₅Ga₀.₅As, with In and Ga in alternate (001) planes (the real alloy is mostly random)"], "method": "Every value is calculated by DFT, and not measured, in the plane-wave PAW program VASP 6.6.1. The cell has 216 sites, on a lattice from r²SCAN in our DFT code, with one mean-value k-point, a cutoff of 410 eV, a finer grid for the density than usual and the PAW files As_GW, Ga_GW, In and Te_GW. The In that gets a hole has In_d instead, whose d shell is in the valence, both with the hole and without, but not in the relaxation or the table of atoms. The start is the lowest state of this charge in an earlier search of many sites, shapes and spins, in r²SCAN and HSE06. Its relaxation is in the meta-GGA r²SCAN, as a closed shell. That state's bonds, charges and core levels are used to choose at most three atoms, within 5.5 Å of the defect. On that structure, r²SCAN, the screened hybrid HSE06 and the GGA PBEsol give each one's binding energy as the difference of two total energies (ΔSCF), without and with a whole core hole. Its electron leaves the cell, the valence electrons relax, and the atoms and the other core electrons are held. The hole has no spin, and there is no spin–orbit coupling. Such an energy holds a constant of the PAW file, so only its shift is given, from a reference in the same supercell. Our own code aligns each cell with the perfect one by its far atoms' core levels, and takes out the potential of a charged defect's images, as Kumagai and Oba's point charges (Phys. Rev. B 89, 195205) in the crystal's calculated static permittivity. Bader charges are from critic2, with the smooth valence density summed in the whole density's basins, so they can differ from all-electron ones. The warm-ups start from neutral atoms' density, which in a charged cell draws a harmless warning from VASP's mixer (BRMIX).", "definitions": "A positive shift is to a higher binding energy. It's that between two peaks of one sample, with one Fermi level, in the limit of few defects. A defect that moves the Fermi level also moves all the peaks together, which isn't counted. A charged defect's own potential is counted, with no screening by free carriers or by a nearby defect of the other sign. The initial-state part is from the Kohn–Sham core level in the ground state, and the screening part is the rest, which is negative where the electrons screen the hole better than at the reference. The final state is the one that an SCF with a closed shell reached, and there are no satellites, widths or intensities. Few atoms lie beside a dilute defect, so a shift doesn't show that its peak could be seen. A small v is a vacancy.", "lab_check": "This method missed its lab check, whose mark was a mean miss of 25%. On 36 shifts of a host's atom with one or two known bonds changed, r²SCAN's mean miss was 0.63 eV, or 56% of the measured shifts' mean size (59% in HSE06 and 52% in PBEsol). Of the 34 that were measured at 0.3 eV or more, it gave 33 the right sign and 1 almost no shift, but it gave the smaller shift of Si–H in silicon the wrong sign. All are lines of O, C, Si, Ge or As, so no metal's line was checked, and none was measured at a lone defect in a bulk crystal. They are of the same bond at a surface, at an interface or in a film, where its strain, screening and charge differ. Our shift was too large in 13 of the 14 where our defect was charged (mostly O–H), and too small in 15 of the 22 where it was neutral. On 6 shifts between two forms of a guest, mostly in heavily doped or implanted samples, r²SCAN's mean miss was 2.55 eV (89%), with every sign right. Most of that miss is from two shifts in SiO₂ between forms of opposite charge, which it made about 2.5 times too large.", "known_error": "In our tests in r²SCAN, a cell about twice as large moved 35 shifts at 16 charged defects by a mean 0.02 eV (1.5% of their mean size) and at most 0.08, and 12 shifts at 6 neutral ones by a mean 0.04 eV (6%) and at most 0.15, at a deep defect in silicon. A cutoff of 600 eV with harder PAW files for the light elements moved 20 shifts by a mean 0.01 eV (0.7%). Like atoms' core levels in the perfect cells differ by up to 0.04 eV, and mostly by under 0.01, so a shift of under 0.1 eV means little. Searching 61 defects again, with three times the random moves, found a lower state at 7 of their 183 stable charges (4%).", "notes": ["With one k-point, atoms that should be alike beside a deep defect in silicon can differ in their places and shifts, and the most shifted of them is the one given. This host's narrow gap probably gives it the same error.", "This PAW file for As freezes the shallow 3d shell that holds the hole, which can put its shifts off, above all beside O or F. "], "lines": [{"line": "Te 3d", "atom": "Te1", "which": "the defect's own Te", "neighbours_in_r²SCAN": "1 Ga at 2.65 Å and 2 In at 2.80 Å", "Bader_charge_in_r²SCAN_e": -0.44, "against": "the line of Te_As(+1) in the same crystal", "shift_eV": {"r²SCAN": -1.06, "HSE06": -1.07, "PBEsol": -0.96}, "agreement_between_methods": "The three methods agree on the sign. They span 0.11 eV, or 11% of their mean size.", "parts_in_r²SCAN_eV": {"initial_state": -1.08, "screening": 0.02}, "alignment_and_images_included_in_r²SCAN_eV": -0.5, "reference_sites_in_r²SCAN": [{"neighbours": "2 Ga at 2.73 Å and 2 In at 2.85 Å", "Bader_charge_e": -0.53}]}, {"line": "In 3d", "atom": "In7", "which": "the In whose bonds the defect changes most, or one of several such, which is on or near a site of its own, 2.8 Å from the nearest part of the defect", "neighbours_in_r²SCAN": "3 As at 2.62 to 2.63 Å and 1 Te at 2.80 Å", "Bader_charge_in_r²SCAN_e": 0.69, "against": "the line of In in the perfect crystal", "shift_eV": {"r²SCAN": -0.25, "HSE06": -0.25, "PBEsol": -0.24}, "agreement_between_methods": "The three methods agree on the sign. They span 0.01 eV, or 4% of their mean size.", "parts_in_r²SCAN_eV": {"initial_state": -0.24, "screening": -0.01}, "alignment_and_images_included_in_r²SCAN_eV": -0.31, "reference_sites_in_r²SCAN": [{"neighbours": "4 As at 2.63 Å", "Bader_charge_e": 0.71}]}, {"line": "As 3d", "atom": "As2", "which": "the As whose bonds the defect changes most, or one of several such, which is on or near a site of its own, 2.2 Å from the nearest part of the defect", "neighbours_in_r²SCAN": "1 Ga at 2.43 Å and 2 In at 2.60 Å", "Bader_charge_in_r²SCAN_e": -0.54, "against": "the line of As in the perfect crystal", "shift_eV": {"r²SCAN": -0.99, "HSE06": -1.01, "PBEsol": -0.88}, "agreement_between_methods": "The three methods agree on the sign. They span 0.13 eV, or 14% of their mean size.", "parts_in_r²SCAN_eV": {"initial_state": -0.94, "screening": -0.05}, "alignment_and_images_included_in_r²SCAN_eV": -0.31, "reference_sites_in_r²SCAN": [{"neighbours": "2 Ga at 2.48 Å and 2 In at 2.63 Å", "Bader_charge_e": -0.69}]}], "structure_in_r²SCAN": {"shape": "One Te lies on a 4-fold site of As, with 1 Ga at 2.65 Å and 2 In at 2.80 Å. A 4-fold site of Ga is empty, 2.30 Å from the Te.", "largest_force_eV_per_Å": 0.03, "triplet_above_the_closed_shell_at_this_structure_and_k_point_eV": 1.11, "nearest_and_most_shifted_atoms": {"columns": "atom, x, y and z (Å from the defect's middle), Bader charge (e), and initial-state shift (eV; As 3d, Ga 2p, In 3d and Te 3d) from its own site in the perfect crystal, or for one of the defect's own atoms from its reference. The initial-state shifts of Ga and In are rough here, with the d shell frozen, which has moved them by up to 0.6 eV, or more than their size", "rows": ["Te1 0.000 -0.971 0.616 -0.44 -1.08", "As2 0.001 2.867 0.541 -0.54 -0.94", "As3 -1.925 0.992 -1.791 -0.55 -0.98", "As4 1.927 0.992 -1.792 -0.55 -0.98", "Ga5 0.000 -3.296 -0.660 +0.65 -0.27", "In6 2.155 -1.103 2.398 +0.69 -0.22", "In7 -2.155 -1.103 2.399 +0.69 -0.22", "As8 -2.082 -3.157 -1.993 -0.70 -0.35", "As9 2.083 -3.157 -1.993 -0.70 -0.35", "In10 1.957 3.087 2.232 +0.67 -0.52", "In11 -2.094 -0.957 -3.499 +0.68 -0.51", "In12 -1.956 3.087 2.232 +0.67 -0.52", "In13 2.095 -0.957 -3.500 +0.68 -0.51", "In14 -2.094 2.943 -3.492 +0.68 -0.56", "In15 2.095 2.943 -3.492 +0.68 -0.56", "Ga16 0.001 5.051 -0.528 +0.64 -0.62", "Ga17 -4.099 0.993 -0.731 +0.64 -0.61", "Ga18 4.100 0.993 -0.731 +0.64 -0.61"]}, "references": {"Te_As(+1)": "One Te lies on a 4-fold site of As, with 2 Ga at 2.73 Å and 2 In at 2.85 Å."}, "primitive_cell_Å": ["4.1530 0.0000 0.0000", "0.0000 4.1530 0.0000", "0.0000 0.0000 5.9224"], "supercell_matrix": [[3, -3, 0], [3, 3, 0], [0, 0, 3]], "nearest_image_Å": 17.6}, "run_times": ["r²SCAN relaxation in VASP, with core levels and a triplet's single point, 2 runs (215 to 216 atoms): 1,507 to 2,057 s each on 16 vCPUs (AMD EPYC, Intel Xeon).", "r²SCAN relaxation of the perfect cell in VASP, with core levels (216 atoms): 1,506 s on 16 vCPUs (AMD EPYC).", "r²SCAN single point in VASP, and its Bader charges in critic2, 3 runs (215 to 216 atoms): 838 to 1,167 s each on 16 vCPUs (AMD EPYC, Intel Xeon).", "r²SCAN single points without a core hole and with each, in VASP, from a semilocal warm-up, 5 runs (215 to 216 atoms): 1,099 to 2,804 s each on 16 vCPUs (AMD EPYC, Intel Xeon).", "HSE06 single point without a core hole, in VASP, from a semilocal warm-up, 5 runs (215 to 216 atoms): 2,165 to 4,597 s each on 16 vCPUs (AMD EPYC, Intel Xeon).", "HSE06 single point with a core hole, in VASP, from a semilocal warm-up, 6 runs (215 to 216 atoms): 2,270 to 3,374 s each on 16 vCPUs (AMD EPYC, Intel Xeon).", "PBEsol single points without a core hole and with each, in VASP, from a semilocal warm-up, 5 runs (215 to 216 atoms): 453 to 1,661 s each on 16 vCPUs (AMD EPYC, Intel Xeon).", "PBEsol single point without a core hole, in VASP, from a semilocal warm-up (216 atoms): 262 s on 16 vCPUs (AMD EPYC)."]}